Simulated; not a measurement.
{"formula": "BiNiTeO6", "space_group": "P-31c", "property": "magnetic ordering temperature, exchange couplings and magnons", "method": {"name": "r²SCAN linear response, with a classical Monte Carlo", "program": "The DFT code and UppASD 6.0.2"}, "notes": ["The spins are turned slightly, with all the electrons free to relax, and the energy is mapped on E = −Σ J e·e over pairs of unit vectors, so a positive J favours parallel spins.", "The response leaves out the U with which the crystal was relaxed.", "The Curie–Weiss temperature is much rougher than an ordering temperature, and can have the wrong sign where couplings compete.", "A coupling's neighbours are the number of such pairs that an atom of its first site has, on average.", "The values leave out spin–orbit coupling.", "The remaining notes are on the crystal's structure and ground state.", "r²SCAN+U can choose the wrong magnetic order, or give one to a crystal that really has none."], "caution": "Some of these results are doubtful; see the notes after them.", "values": {"curie_temperature_K": 216, "mean_field_temperature_K": 251, "curie_weiss_temperature_K": 251, "model_keeps_the_order": true, "magnon_bandwidth_meV": 192, "spin_wave_stiffness_meV_Å2": 956, "exchange_stiffness_pJ_per_m": 3.4, "mean_spins_with_what_they_induce_μB": {"Ni": 1.0}, "chief_couplings": [{"pair": "Ni–Ni", "distance_Å": 5.15, "neighbours": 6, "J_meV": 5.43}, {"pair": "Ni–Ni", "distance_Å": 5.74, "neighbours": 6, "J_meV": 0.4}, {"pair": "Ni–Ni", "distance_Å": 7.71, "neighbours": 6, "J_meV": 3.75}, {"pair": "Ni–Ni", "distance_Å": 9.27, "neighbours": 6, "J_meV": 0.72}, {"pair": "Ni–Ni", "distance_Å": 9.27, "neighbours": 6, "J_meV": 0.54}]}, "structure": {"cell": {"a": 5.146, "c": 9.828}, "sites": [["Bi", "2b", 0, 0, 0], ["Ni", "2c", "1/3", "2/3", 0.25], ["Te", "2d", "2/3", "1/3", 0.25], ["O", "12i", 0.0077, 0.3698, 0.6408]], "relaxed_in": "r²SCAN+U (U = 2.4 eV on Ni)", "starting_structure": "a calculated one from the Alexandria database"}, "ground_state": {"method": "r²SCAN+U", "program": "dft", "energy_above_hull_meV_per_atom": 8, "magnetic_order": "ferromagnetic"}, "notes_on_the_results": {"notes": ["An oxide or a halide without a gap is often a false metal, whose couplings can be far from the real crystal's.", "In this calculation it is a metal.", "All of one atom's couplings add up to: Ni +64.9 meV. The model fades them out between 12 and 24 Å, and each sum is of the faded ones, though the chief couplings are given whole.", "In the model this order is stable against every small turn, so no spiral, canting or other order lies lower.", "Moments this small change their size as they turn, which the model leaves out, so the temperatures may be wrong by a factor of two or more.", "The magnons are from linear spin-wave theory without anisotropy. Their stiffness is the geometric mean of three principal values that run from 760 to 1100 meV Å². The higher magnons would be broadened by the electrons' spin flips. The model holds these small moments at a fixed size, so its magnons may be far off.", "The response is on a k-mesh of 500 points, with a smearing of 0.1 eV.", "A metal's distant couplings converge slowly. In our test on 142 metals of up to 16 atoms, by the force theorem, a k-mesh 1.5 times as fine, with the couplings faded out by 36 Å, changed the mean-field temperature by a median 1%. It changed those stiffnesses and magnon speeds that we would give as values by a median 3%, and one in ten by over 14%, and it reversed the order's stability against small turns in 9 of the metals.", "The remaining notes are on the crystal's structure and ground state.", "The crystal comes out as a metal with its U, which suits insulators: a U favours moments, and an order of charges or orbitals that would open a gap can be missed."]}, "run_times": {"this_property": ["r²SCAN single point (18 atoms, 75 k-points, spin-polarised, light settings): 25 s on 4 vCPUs (AMD EPYC).", "r²SCAN single point with exchange couplings (18 atoms, 500 k-points, spin-polarised): 4.7 min on 8 vCPUs (Intel Xeon).", "UppASD, classical Heisenberg Monte Carlo temperature scan with the model's ground state and spin waves (2 spins and 514 couplings per cell, supercells of some thousands of spins): 2.5 min on 2 vCPUs (AMD EPYC).", "Together these used 44 vCPU-minutes."]}}